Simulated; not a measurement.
{"formula": "Sr6RhPt2", "space_group": "P-31m", "property": "plasma frequency and Fermi velocity", "method": {"name": "r²SCAN", "program": "The DFT code and BoltzTraP2 26.3.1", "known_error": "In our tests on 28 metals, its plasma frequencies missed the measured ones by 13% in the median and were mostly too high, most of all in the magnets Fe and FeSn, at 1.7 and 2.6 times the measured."}, "notes": ["BoltzTraP2 interpolated the bands from 231 irreducible k-points. The sums over the Fermi surface are at 300 K, without spin–orbit coupling. The plasma frequency is Drude's, unscreened. All electrons are taken to have one mean free path λ, which isn't calculated. Correlations that make electrons heavier are left out."], "structure": {"cell": {"a": 7.371, "c": 7.004}, "sites": [["Sr", "6k", 0.33, 0, 0.2529], ["Rh", "1a", 0, 0, 0], ["Pt", "2d", "1/3", "2/3", 0.5]], "relaxed_in": "r²SCAN", "starting_structure": "a calculated one from the Alexandria database"}, "values": {"plasma_frequency_eV": 2.42, "rms_fermi_velocity_1e5_m_per_s": 4.31, "resistivity_times_mean_free_path_1e-16_ohm_m2": 37.6, "lowest_plasma_frequency_eV": 2.37, "highest_plasma_frequency_eV": 2.44, "resistivity_times_mean_free_path_along_best_axis_1e-16_ohm_m2": 36.7, "resistivity_times_mean_free_path_along_worst_axis_1e-16_ohm_m2": 38.1}, "ground_state": {"method": "r²SCAN", "program": "dft", "energy_above_hull_meV_per_atom": 47, "magnetic_order": "none"}, "notes_on_the_results": {"notes": ["The plasma frequency is 2.44 eV in the ab plane and 2.37 along c, with a root mean square of 2.42. On their own k-mesh, these sums have 0.44 states per eV and atom at the Fermi level.", "The resistivity times λ is 38.1 × 10⁻¹⁶ Ω m² in the ab plane and 36.7 along c, with a harmonic mean of 37.6."]}, "run_times": {"this_property": ["r²SCAN single point with band energies (9 atoms, 150 k-points, bands at 44 k-points): 22 s on 4 vCPUs (AMD EPYC).", "r²SCAN single point with band energies, 4 runs (9 atoms, 150 k-points): from 12 s (bands at 95 k-points) to 21 s (bands at 320 k-points) on 16 vCPUs (AMD EPYC), summing to 60 s.", "BoltzTraP2, band interpolation and Boltzmann transport, 3 runs (9 atoms, 5 bands): from 2 s (44 irreducible k-points) to 3 s (231 irreducible k-points) on 4 vCPUs (AMD EPYC), summing to 8 s.", "Together these used 18 vCPU-minutes."]}}